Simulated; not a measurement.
{"formula": "Ca2ZnN", "space_group": "Cmcm", "property": "optical response and colour of a metal", "method": {"name": "r²SCAN", "program": "dft", "known_error": "In our tests on 21 metals, its reflectance near 633 nm missed the measured one by 4 percentage points in the median, but by 19 to 28 in copper, TiN and AuAl₂, and in an earlier test by 38 in VN."}, "notes": ["The spectrum is that of independent particles, without local fields or spin–orbit coupling. The free electrons' damping isn't calculated, but taken as 0.1 eV. The transitions between bands are smeared by 0.1 eV, and their lifetimes, which would smooth peaks and dips, are left out.", "A reflectance is a flat surface's at normal incidence, and the colour is that of its mirror reflection in daylight. They and ε are means over polarisations. The film is free-standing and has that mean ε, and the sunlight is AM1.5G. The sphere is far smaller than the wavelength, and a value for a range is a mean over photon energy.", "The lowest plasmon is taken as the first energy at which ε₁ rises through zero with an ε₂ under 2, or under 5 if that zero is sharp. The strongest peak of energy loss can lie far higher. Over 8 eV ε₁ often grazes zero, so the plasmon can be many eV wide, and another zero could have counted. Its energy hasn't been tested against measurement."], "structure": {"cell": {"a": 3.532, "b": 19.088, "c": 4.829}, "sites": [["Ca", "4c", 0, 0.1117, 0.25], ["Ca", "4c", 0, 0.2822, 0.25], ["Zn", "4c", 0, 0.4728, 0.25], ["N", "4c", 0, 0.6951, 0.25]], "relaxed_in": "r²SCAN", "starting_structure": "a calculated one, made by putting other elements into a structure from the Materials Project or the Crystallography Open Database and relaxing it with the learned potential PET-OMat"}, "values": {"unscreened_plasma_energy_of_free_electrons_eV": 3.25, "least_unscreened_plasma_energy_over_polarisations_eV": 0.55, "polarisation_of_plasmon_and_onset": "along a", "lowest_plasmon_eV": 11.07, "interband_onset_eV": null, "reflectance_percent": {"450 nm": 38, "550 nm": 43, "633 nm": 45, "650 nm": 44}, "permittivity_at_633_nm": {"ε1": 1.9, "ε2": 13}, "interband_ε2": {"0.5 eV": 3.8, "0.75 eV": 16, "1 eV": 13, "1.25 eV": 6.9, "1.5 eV": 6.6, "2 eV": 11, "3 eV": 6.5, "5 eV": 3.1}, "colour_CIELAB": {"L*": 71, "a*": 0, "b*": 4, "C*": 4}, "sunlight_absorbed_by_an_opaque_piece_percent": 54, "daylight_through_a_10_nm_film_percent": 41, "width_of_hyperbolic_range_eV": 0.47, "absorption_of_a_small_sphere_in_water_um2_per_um3": {"400 to 700 nm": 26, "700 to 1350 nm": 10}, "mean_interband_ε2_from_800_to_2500_nm": 11}, "ground_state": {"method": "r²SCAN", "program": "dft", "energy_above_hull_meV_per_atom": 62, "magnetic_order": "none"}, "notes_on_the_results": {"notes": ["The free electrons' plasma energy is 3.25 eV (4.4 along a, 0.6 along b and 3.5 along c). The plasmon is given for light polarised along a, where the crystal conducts best. That polarisation's ε₁ first rises through zero at 2.12 eV, but with an ε₂ of 4.3 that is too damped to count as a plasmon. With such a loss a zero counts only if its width is under a fifth of its energy, and this one's width is 0.85 eV. The lowest zero that is sharp, or has little loss, is the plasmon at 11.07 eV. By axis, the lowest plasmons are: none under 8 eV (a zero at 2.12 eV is too damped) along a, none under 8 eV (a zero at 5.43 eV is too damped) along b and 1.49 eV (a zero at 0.55 eV is too damped) along c.", "Up to 8 eV, the mean ε₂ of the transitions between bands has local peaks of 19 at 0.8 eV and 13 at 1.9 eV. For light polarised along a, the ε₂ of the transitions between bands is already over 1 at 0.3 eV, the lowest energy that is looked at, so no onset is given. A clear window, in which it stays under 1 just above the plasmon, is looked for only where the plasmon lies under 5 eV.", "At 633 nm, by axis, ε is −1.5 + 5.3i along a, 10 + 9.1i along b and −3.1 + 24i along c. Depending on the polarisation, it reflects 39% along a, 36% along b and 59% along c, a contrast of 23 points.", "Between 0.5 and 5 eV, a small sphere of it in water absorbs with its most prominent peak at 4.80 eV, where its cross-section for each volume is 101 μm² per μm³ and ε is −1.5 + 3.2i for the polarisation that absorbs most. The sphere's plasmon needs ε₁ near −3.5 and a small ε₂.", "From 0.3 eV, the lowest energy that is looked at, to 0.77 eV the crystal is hyperbolic: ε₁ is negative for one polarisation and positive for another, and in both larger in size than ε₂. The loss matters least at 0.49 eV, where ε is −67 + 16i along a, 16 + 3.9i along b and −13 + 16i along c. Its upper end is set by the negative ε₁, and just beyond it ε is −12 + 12i along a. The next widest such range is from 1.00 to 1.25 eV."]}, "run_times": {"this_property": ["r²SCAN single point with independent-particle optics (8 atoms, 384 k-points, 192-point k-mesh for the optics, 105 bands, k·p interpolation between the k-points): 2.0 min on 4 vCPUs (Intel Xeon)."]}}